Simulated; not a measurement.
{"material": "amorphous Al₆₉Li₃₁ oxide", "family": "silicate glasses and oxynitrides", "design": {"base": "Al", "second": "Li", "second_percent": 31, "third": null, "third_percent": 0, "fourth": null, "fourth_percent": 0, "nitrogen": 0}, "nominal_atomic_percent": {"Al": 31.51, "Li": 14.16, "O": 54.34}, "method": "One cell of this glass, which learned potentials quenched from the melt and DFT then relaxed. One cell's values scatter about the glass's. Springs kept the hot anions from pairing. So fast a quench leaves more disorder than a real glass has, and the composition may really crystallise or unmix. VASP then calculated the cells in r²SCAN+rVV10 at one k-point, without spin. A cell counts as relaxed if no force is over 0.15 eV/Å. A learned potential proposes how the ions follow a strain or a field, and directions in which it slides are pinned. That can leave one cell's modulus a fifth too high. The moduli are Voigt's averages, an upper bound. Neighbours are counted within 1.32 times the cation's usual distance to its three nearest anions, and their means are over the cations. The mean bond length averages each kind of bond's median. The formation energy is from the elements' crystals and molecules, whose runs had their own cutoff and k-meshes, with no correction. The electrons' responses are plain r²SCAN's. The spectrum is of independent electrons on a finer mesh, with the empty bands raised by HSE06's shift. Tauc's line is fitted where α is 30,000 to 200,000 per cm, and no gap is given where it ends well below the cells' lowest transitions. The index is at 633 nm, from ε∞ in a finite field, with that spectrum's dispersion.", "check_against_measurements": {"summary": "Against measurements on dense films and bulk glasses of oxides and oxynitrides, this method's mean error, and its root-mean-square error in a change, were: density 1% low and 5% (45 cases); Young's modulus 18% low and 21% (29 cases); index 1% high and 3% (34 cases); dielectric constant κ 3% low and 37% (76 cases); Tauc gap 13% low and 23% (31 cases, and 1 with no value). Over amorphous materials of all sorts, they were 1% high and 2% for 50 bond lengths, and 1% high and 13% for 53 coordination numbers. No formation energy or thermal conductivity was compared.", "properties": {"density": {"bar": "met", "least_change_taken_as_resolved": "12%"}, "Young's modulus": {"bar": "missed, with an error in a change of 21% (23% among films), against a bar of 11% and 64% for predicting no change", "least_change_taken_as_resolved": "26%"}, "refractive index": {"bar": "missed, with an error in a change of 4.1% among films, against a bar of 3.5% and 19% for predicting no change", "least_change_taken_as_resolved": "7%"}, "dielectric constant κ": {"bar": "missed, with an error in a change of 37% (45% among films), against a bar of 15% and 90% for predicting no change", "least_change_taken_as_resolved": "57%"}, "Tauc gap": {"bar": "missed, with an error in a change of 23%, against a bar of 9% and 39% for predicting no change", "least_change_taken_as_resolved": "26%"}, "mean bond length": {"bar": "missed, with an error in a change of 2.7% among films, against a bar of 2% and 22% for predicting no change", "least_change_taken_as_resolved": "4%"}, "mean coordination number": {"bar": "missed, with an error in a change of 13% (15% among films), against a bar of 10% and 69% for predicting no change", "least_change_taken_as_resolved": "17%"}}}, "atoms_in_the_cell": {"Al": 32, "Li": 14, "O": 55}, "density_g_per_cm3": 2.76, "youngs_modulus_gpa": 125.931, "mean_coordination": 4.239, "mean_bond_length_angstrom": 1.84, "formation_energy_ev_per_atom": -3.037, "static_dielectric_constant": 8.839, "refractive_index": 1.631, "tauc_gap_ev": 5.438, "bulk_modulus_gpa": 90.73, "shear_modulus_gpa": 49.631, "electronic_dielectric_constant": 2.621, "hse06_gap_between_levels_at_gamma_ev": 5.344, "failures": [], "structure_from_the_learned_potential": {"cubic_cell_side_angstrom": 10.352, "positions_angstrom": {"Al": [[9.837, 10.224, 1.032], [3.152, 7.934, 4.299], [4.252, 9.04, 6.729], [5.094, 5.097, 9.554], [4.722, 1.463, 7.862], [1.994, 4.225, 2.829], [6.058, 4.139, 6.815], [6.267, 1.158, 5.456], [8.546, 7.522, 2.817], [5.202, 9.667, 3.038], [4.301, 8.263, 9.724], [9.703, 4.655, 3.122], [9.173, 0.299, 6.218], [6.876, 8.381, 5.308], [5.311, 1.193, 0.583], [1.566, 5.534, 5.646], [8.239, 4.293, 9.043], [9.818, 2.872, 0.932], [10.15, 1.783, 8.844], [1.959, 2.664, 6.88], [0.207, 9.121, 3.615], [7.078, 8.795, 0.476], [9.64, 9.558, 8.664], [9.39, 7.558, 6.318], [1.557, 0.014, 5.819], [5.12, 3.31, 3.091], [6.91, 4.019, 1.365], [0.194, 6.37, 8.452], [2.723, 5.756, 0.143], [2.551, 9.489, 2.007], [7.486, 5.638, 4.97], [2.709, 2.625, 9.872]], "Li": [[3.075, 5.364, 7.887], [6.439, 7.005, 7.636], [5.825, 6.701, 2.595], [7.457, 1.232, 2.508], [8.82, 3.205, 6.02], [0.085, 1.465, 3.146], [7.463, 1.981, 8.375], [3.637, 1.583, 4.315], [1.067, 6.629, 2.79], [4.676, 6.129, 5.78], [2.685, 1.606, 2.117], [8.808, 6.115, 0.714], [6.724, 9.985, 8.325], [2.207, 9.817, 9.389]], "O": [[9.373, 5.507, 9.391], [1.062, 0.075, 1.998], [3.357, 3.191, 3.052], [8.619, 4.069, 1.637], [0.31, 6.211, 6.673], [5.431, 7.862, 6.218], [8.007, 1.465, 5.574], [0.508, 3.305, 2.4], [5.951, 4.873, 5.257], [8.602, 9.431, 10.232], [6.706, 4.599, 10.049], [5.836, 4.797, 2.482], [9.155, 1.377, 1.64], [8.252, 9.102, 6.183], [8.855, 2.752, 9.67], [5.509, 2.51, 6.737], [4.326, 6.547, 10.216], [5.799, 1.24, 9.244], [3.057, 2.012, 8.228], [7.369, 7.388, 1.435], [8.725, 0.627, 8.029], [1.808, 8.328, 3.19], [7.86, 6.614, 6.393], [0.401, 9.952, 7.059], [3.589, 1.521, 0.518], [3.532, 8.875, 8.279], [2.404, 1.512, 5.673], [5.276, 0.135, 6.796], [4.55, 8.043, 3.244], [0.962, 2.711, 10.122], [7.247, 7.167, 4.002], [6.074, 2.461, 1.572], [0.379, 0.195, 9.704], [9.669, 6.264, 2.371], [0.282, 2.444, 7.304], [0.165, 0.197, 4.664], [6.062, 10.068, 1.449], [3.667, 0.176, 2.916], [2.211, 5.551, 1.74], [6.311, 9.871, 4.403], [6.035, 8.528, 9.434], [1.775, 6.231, 9.146], [9.684, 7.895, 8.168], [8.661, 4.462, 4.489], [1.002, 5.005, 4.074], [7.654, 3.86, 7.489], [5.524, 1.993, 4.121], [2.925, 9.221, 5.543], [3.56, 4.205, 9.918], [3.16, 8.924, 0.514], [2.346, 4.305, 6.609], [9.283, 9.091, 2.4], [5.153, 5.294, 7.833], [9.896, 7.808, 4.593], [2.954, 6.512, 5.224]]}}, "structure_relaxed_by_dft": {"cubic_cell_side_angstrom": 10.345, "positions_angstrom": {"Al": [[9.819, 10.223, 1.031], [3.153, 7.925, 4.292], [4.253, 9.035, 6.721], [5.084, 5.09, 9.545], [4.72, 1.454, 7.855], [1.997, 4.226, 2.838], [6.054, 4.132, 6.804], [6.275, 1.152, 5.45], [8.539, 7.517, 2.807], [5.205, 9.658, 3.042], [4.294, 8.263, 9.712], [9.695, 4.648, 3.104], [9.175, 0.298, 6.213], [6.881, 8.362, 5.311], [5.308, 1.188, 0.587], [1.557, 5.523, 5.645], [8.231, 4.29, 9.031], [9.809, 2.872, 0.921], [10.14, 1.779, 8.828], [1.964, 2.658, 6.876], [0.211, 9.128, 3.606], [7.068, 8.788, 0.469], [9.634, 9.55, 8.658], [9.385, 7.555, 6.313], [1.561, 0.004, 5.825], [5.124, 3.313, 3.099], [6.905, 4.009, 1.36], [0.192, 6.369, 8.446], [2.722, 5.764, 0.155], [2.548, 9.488, 2.004], [7.476, 5.632, 4.957], [2.704, 2.622, 9.868]], "Li": [[3.061, 5.379, 7.89], [6.448, 7.015, 7.655], [5.814, 6.698, 2.588], [7.447, 1.229, 2.551], [8.843, 3.202, 6.013], [0.077, 1.473, 3.146], [7.45, 1.985, 8.362], [3.647, 1.586, 4.32], [1.066, 6.628, 2.82], [4.659, 6.114, 5.792], [2.671, 1.614, 2.129], [8.797, 6.114, 0.708], [6.748, 9.978, 8.308], [2.19, 9.802, 9.371]], "O": [[9.364, 5.502, 9.382], [1.051, 0.072, 2.01], [3.359, 3.191, 3.07], [8.615, 4.074, 1.622], [0.301, 6.199, 6.669], [5.424, 7.852, 6.211], [8.013, 1.462, 5.567], [0.514, 3.307, 2.383], [5.941, 4.867, 5.247], [8.594, 9.424, 10.223], [6.696, 4.578, 10.033], [5.841, 4.796, 2.479], [9.142, 1.384, 1.639], [8.251, 9.096, 6.186], [8.847, 2.751, 9.654], [5.522, 2.5, 6.74], [4.324, 6.545, 10.195], [5.792, 1.23, 9.238], [3.06, 2.012, 8.224], [7.363, 7.377, 1.424], [8.72, 0.628, 8.025], [1.811, 8.329, 3.188], [7.845, 6.624, 6.372], [0.406, 9.944, 7.069], [3.585, 1.52, 0.523], [3.528, 8.893, 8.272], [2.416, 1.499, 5.679], [5.275, 0.135, 6.778], [4.552, 8.035, 3.245], [0.956, 2.71, 10.104], [7.245, 7.161, 3.99], [6.065, 2.456, 1.576], [0.373, 0.198, 9.704], [9.667, 6.263, 2.365], [0.281, 2.44, 7.286], [0.164, 0.201, 4.674], [6.049, 10.052, 1.444], [3.669, 0.173, 2.919], [2.224, 5.559, 1.759], [6.323, 9.856, 4.4], [6.03, 8.521, 9.416], [1.767, 6.24, 9.153], [9.677, 7.889, 8.162], [8.644, 4.456, 4.468], [0.988, 4.988, 4.079], [7.655, 3.869, 7.471], [5.536, 1.989, 4.119], [2.925, 9.205, 5.539], [3.546, 4.207, 9.914], [3.147, 8.908, 0.512], [2.344, 4.302, 6.61], [9.272, 9.087, 2.396], [5.145, 5.283, 7.823], [9.894, 7.816, 4.591], [2.938, 6.503, 5.214]]}}, "run_times": ["melt and quench on the learned potential PET-MAD-S 1.6 (with VASP's single points, to correct its pressure), 6 runs (100 to 101 atoms): 3,190 to 6,547 s each on 4 vCPUs (AMD EPYC, Intel Xeon).", "r²SCAN+rVV10 relaxation in VASP, 6 runs (100 to 101 atoms): 152 to 332 s each on 16 vCPUs (AMD EPYC, Intel Xeon).", "r²SCAN response to a field in VASP, 4 runs (100 to 101 atoms): 584 to 834 s each on 16 vCPUs (AMD EPYC, Intel Xeon).", "r²SCAN+rVV10 force constants in VASP, 4 runs (100 to 101 atoms): 343 to 790 s each on 16 vCPUs (AMD EPYC, Intel Xeon).", "r²SCAN+rVV10 elastic constants in VASP, 6 runs (100 to 101 atoms): 437 to 972 s each on 16 vCPUs (AMD EPYC, Intel Xeon).", "HSE06 levels in VASP, 4 runs (100 to 101 atoms): 89 to 107 s each on 16 vCPUs (AMD EPYC, Intel Xeon).", "r²SCAN optical spectrum in VASP, 4 runs (100 to 101 atoms): 271 to 508 s each on 16 vCPUs (AMD EPYC, Intel Xeon)."]}